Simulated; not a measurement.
{"series": "F atoms in place of O in amorphous In–Ga–Zn oxide (In:Ga:Zn = 3:2:1)", "what_changes": "the site, named by the metals about the O that was taken out", "about": "These values are gathered from the members' own records, and the series may have further members that aren't given here. A pair of members is compared in the methods that have both. The methods disagree on it if two put it in opposite orders, each by more than any stated margin, and it's otherwise too close to tell if one is within that margin. Signs are counted likewise. A percentage is null where the mean size is within the margin. Agreement between methods doesn't show that they're right.", "quantities": [{"quantity": "the level (+1/−1) from the conduction edge, in eV", "methods_and_checks": ["Plane-wave PAW DFT in our DFT code, in periodic amorphous cells of about 72 metal atoms that a learned potential quenched and r²SCAN relaxed. r²SCAN found the structures, and the hybrids are single points there. DD-PBE0 has 1/ε∞ of exact exchange, and HISS is a double range-separated hybrid. Each site is an O that was chosen at random, apart from its cell's others. \"HSE06, relaxed\" is no single point, but has each structure converged again in HSE06. At each charge DFT relaxed starting structures about the site. Where a first round of those gave a form of the wanted sort, with an even number of electrons, a learned potential proposed more. The lowest form of that sort was taken, which needn't be the lowest in the cell. Where hops were searched, it then settled, step by step, into any lower minimum that it reaches with its charge kept, either over less than 0.2 eV or, if that minimum is no hop away, by a way no higher than its lowest hop. The film wasn't annealed about it. At +1 it's the ion F⁻ at the chosen O's site, or within 2.5 Å of it. At −1, r²SCAN searched for a form that traps two further electrons on metals, of which one lies within 4.2 Å of that site or of the ion. Where there is none, or the level (+1/−1) lies over the conduction edge, it's a shallow donor as far as this search shows, and any such trap is at most metastable. Its starts had the ion at or beside its site, so that form and level are for an ion that has had no time to diffuse away. Parting into a neutral vacancy and a distant ion is often lower, and is estimated apart, where both were calculated. That adds the vacancy's formation energy to that of the added ion that is its cell's lowest in r²SCAN, with no interaction or barrier. Charge 0 wasn't searched, since all three traps of one electron that we tested gave it to the band in a larger cell. A formation energy has the Fermi level at the same method's conduction edge, counts F from ½F₂ and O from ½O₂ at rest, and has Kumagai and Oba's correction for a charge's images. A level (q/q′) is the Fermi level at which those charges' lowest forms tie. Unless they say otherwise, levels are counted from the same method's conduction edge in the perfect cell, with its atoms at rest, so a positive one is in the band. The valence edge is that cell's highest filled level, and a level under it means that the holes would rather be in the band. Two charges' forms may lie at different places, and what is calculated from both then includes the energy of that move. A site that has no such form, as one that traps nothing, has no value. At 30 sites of ten such defects in three compositions, r²SCAN's search was repeated with up to twice the starts and other random shakes. Of their 55 forms, 51 kept their energy within 0.05 eV. The other four differed by 0.3 to 0.5 eV (20 to 35% of r²SCAN's mean gap), two each way, so a search can miss a lower form. The two that fell were among the five traps beside F or Cl, so the level (+1/−1) may well be too high, there by 0.15 eV. In cells four times as large, relaxed again in r²SCAN at the lower cutoff and with no new search, 55 formation energies moved by 0.13 eV, and 39 levels by 0.12 (root mean squares; both about 9% of that gap). Those of charged added O, of two holes and of two trapped electrons moved by up to 0.5. At the same structures, 16 r²SCAN levels differed in VASP by 0.04 eV, and 47 formation energies by 0.08 (root mean squares; 3 and 6% of that gap). From each method's conduction edge, 27 two-electron levels of added O, and of N, F or Cl in an O's place, lay on average 0.60 eV higher in r²SCAN than in the RPA with G₀W₀'s edge, and 0.42 higher in HSE06 (20 and 14% of G₀W₀'s gap). DD-PBE0's and HISS's differed from the RPA's by 2 and 4% of it (root mean squares). No energy or level of this defect in an amorphous film was compared with a measurement, so those and their trends with composition are unchecked. In crystals, the enthalpies of making ZnF₂ and GaF₃ from their metals' oxides and F₂, with O₂ given off, were compared with measured ones, at 298 K and with r²SCAN's harmonic modes. HSE06's were 2.5% off (0.05 eV for each F; a root mean square), within our bar of 0.2 eV, r²SCAN's and DD-PBE0's 3%, and HISS's 6%. In crystalline In₂O₃ and ZnO, r²SCAN's search found no form that traps further electrons. That agrees with measured films of In₂O₃ and (Mg,Zn)O, in which F is a shallow donor, though most of their F gives no carrier. HSE06's gap of amorphous InGaZnO₄ is 21% under measured ones, and DD-PBE0's and HISS's are 8 to 9% over."], "members": [{"member": "cell 1, site 157 (In2GaZn)", "HSE06": 0.6, "DD-PBE0": 0.24, "HISS": 0.33, "HSE06, relaxed": 0.55}, {"member": "cell 1, site 159 (In2Ga2)", "note": "One of its forms is shallow in r²SCAN."}, {"member": "cell 2, site 109 (In3Ga)", "r²SCAN": 0.84, "HSE06": 0.73, "DD-PBE0": 0.37, "HISS": 0.44, "HSE06, relaxed": 0.68}, {"member": "cell 2, site 82 (In2Zn)", "note": "One of its forms is shallow in r²SCAN.", "HSE06": 0.7, "DD-PBE0": 0.36, "HISS": 0.49, "HSE06, relaxed": 0.65}, {"member": "cell 3, site 118 (In2Ga2)", "note": "One of its forms is shallow in r²SCAN.", "HSE06": 0.62, "DD-PBE0": 0.27, "HISS": 0.38}, {"member": "cell 3, site 141 (In2GaZn)", "note": "One of its forms is shallow in r²SCAN.", "HSE06": 1.33, "DD-PBE0": 0.97, "HISS": 0.95}, {"member": "cell 4, site 122 (In3Ga)", "note": "One of its forms is shallow in r²SCAN.", "HSE06": 1.4, "HISS": 1.25}, {"member": "cell 4, site 167 (In2GaZn)", "note": "A form of it settled lower while its hops were searched. One of its forms is shallow in r²SCAN.", "DD-PBE0": 0.7, "HSE06, relaxed": 1.0}, {"member": "cell 5, site 109 (InGa2Zn)", "r²SCAN": 0.56, "HSE06": 0.41, "DD-PBE0": 0.05, "HISS": 0.13, "HSE06, relaxed": 0.37}, {"member": "cell 5, site 73 (In2Ga)", "note": "One of its forms is shallow in r²SCAN.", "DD-PBE0": 0.66, "HISS": 0.75}, {"member": "cell 6, site 108 (InGa2)", "note": "One of its forms is shallow in r²SCAN.", "HSE06": 1.13, "HISS": 0.84}, {"member": "cell 6, site 150 (InGaZn)", "note": "One of its forms is shallow in r²SCAN.", "HSE06": 0.87, "DD-PBE0": 0.51, "HSE06, relaxed": 0.82}, {"member": "cell 7, site 76 (In3)", "note": "One of its forms is shallow in r²SCAN.", "HSE06": 0.45, "DD-PBE0": 0.1, "HISS": 0.17, "HSE06, relaxed": 0.41}, {"member": "cell 7, site 80 (In2Ga2)", "r²SCAN": 0.81, "DD-PBE0": 0.27, "HISS": 0.33, "HSE06, relaxed": 0.58}, {"member": "cell 8, site 107 (InGaZn2)", "note": "A form of it settled lower while its hops were searched. One of its forms is shallow in r²SCAN.", "HSE06": 1.12, "DD-PBE0": 0.75, "HISS": 0.79}, {"member": "cell 8, site 126 (InGa2)", "note": "A form of it settled lower while its hops were searched.", "r²SCAN": 1.13, "HISS": 0.74}]}, {"quantity": "the formation energy at charge +1, in eV", "methods_and_checks": ["Plane-wave PAW DFT in our DFT code, in periodic amorphous cells of about 72 metal atoms that a learned potential quenched and r²SCAN relaxed. r²SCAN found the structures, and the hybrids are single points there. DD-PBE0 has 1/ε∞ of exact exchange, and HISS is a double range-separated hybrid. Each site is an O that was chosen at random, apart from its cell's others. \"HSE06, relaxed\" is no single point, but has each structure converged again in HSE06. At each charge DFT relaxed starting structures about the site. Where a first round of those gave a form of the wanted sort, with an even number of electrons, a learned potential proposed more. The lowest form of that sort was taken, which needn't be the lowest in the cell. Where hops were searched, it then settled, step by step, into any lower minimum that it reaches with its charge kept, either over less than 0.2 eV or, if that minimum is no hop away, by a way no higher than its lowest hop. The film wasn't annealed about it. At +1 it's the ion F⁻ at the chosen O's site, or within 2.5 Å of it. At −1, r²SCAN searched for a form that traps two further electrons on metals, of which one lies within 4.2 Å of that site or of the ion. Where there is none, or the level (+1/−1) lies over the conduction edge, it's a shallow donor as far as this search shows, and any such trap is at most metastable. Its starts had the ion at or beside its site, so that form and level are for an ion that has had no time to diffuse away. Parting into a neutral vacancy and a distant ion is often lower, and is estimated apart, where both were calculated. That adds the vacancy's formation energy to that of the added ion that is its cell's lowest in r²SCAN, with no interaction or barrier. Charge 0 wasn't searched, since all three traps of one electron that we tested gave it to the band in a larger cell. A formation energy has the Fermi level at the same method's conduction edge, counts F from ½F₂ and O from ½O₂ at rest, and has Kumagai and Oba's correction for a charge's images. A level (q/q′) is the Fermi level at which those charges' lowest forms tie. Unless they say otherwise, levels are counted from the same method's conduction edge in the perfect cell, with its atoms at rest, so a positive one is in the band. The valence edge is that cell's highest filled level, and a level under it means that the holes would rather be in the band. Two charges' forms may lie at different places, and what is calculated from both then includes the energy of that move. A site that has no such form, as one that traps nothing, has no value. At 30 sites of ten such defects in three compositions, r²SCAN's search was repeated with up to twice the starts and other random shakes. Of their 55 forms, 51 kept their energy within 0.05 eV. The other four differed by 0.3 to 0.5 eV (20 to 35% of r²SCAN's mean gap), two each way, so a search can miss a lower form. The two that fell were among the five traps beside F or Cl, so the level (+1/−1) may well be too high, there by 0.15 eV. In cells four times as large, relaxed again in r²SCAN at the lower cutoff and with no new search, 55 formation energies moved by 0.13 eV, and 39 levels by 0.12 (root mean squares; both about 9% of that gap). Those of charged added O, of two holes and of two trapped electrons moved by up to 0.5. At the same structures, 16 r²SCAN levels differed in VASP by 0.04 eV, and 47 formation energies by 0.08 (root mean squares; 3 and 6% of that gap). From each method's conduction edge, 27 two-electron levels of added O, and of N, F or Cl in an O's place, lay on average 0.60 eV higher in r²SCAN than in the RPA with G₀W₀'s edge, and 0.42 higher in HSE06 (20 and 14% of G₀W₀'s gap). DD-PBE0's and HISS's differed from the RPA's by 2 and 4% of it (root mean squares). No energy or level of this defect in an amorphous film was compared with a measurement, so those and their trends with composition are unchecked. In crystals, the enthalpies of making ZnF₂ and GaF₃ from their metals' oxides and F₂, with O₂ given off, were compared with measured ones, at 298 K and with r²SCAN's harmonic modes. HSE06's were 2.5% off (0.05 eV for each F; a root mean square), within our bar of 0.2 eV, r²SCAN's and DD-PBE0's 3%, and HISS's 6%. In crystalline In₂O₃ and ZnO, r²SCAN's search found no form that traps further electrons. That agrees with measured films of In₂O₃ and (Mg,Zn)O, in which F is a shallow donor, though most of their F gives no carrier. HSE06's gap of amorphous InGaZnO₄ is 21% under measured ones, and DD-PBE0's and HISS's are 8 to 9% over."], "members": [{"member": "cell 1, site 157 (In2GaZn)", "note": "Its own metals are GaZn.", "r²SCAN": -0.92, "HSE06": -0.82, "DD-PBE0": -0.47, "HISS": -0.53, "HSE06, relaxed": -0.75}, {"member": "cell 1, site 159 (In2Ga2)", "note": "Its own metals are In2Ga.", "r²SCAN": -1.08, "HSE06": -0.88, "DD-PBE0": -0.53, "HISS": -0.6}, {"member": "cell 2, site 109 (In3Ga)", "r²SCAN": -1.34, "HSE06": -1.18, "HISS": -0.89, "HSE06, relaxed": -1.15}, {"member": "cell 2, site 82 (In2Zn)", "r²SCAN": -1.73, "HSE06": -1.56, "DD-PBE0": -1.2, "HISS": -1.25}, {"member": "cell 3, site 118 (In2Ga2)", "note": "Its own metals are InGa2.", "r²SCAN": -0.59, "HSE06": -0.49, "DD-PBE0": -0.13, "HISS": -0.2}, {"member": "cell 3, site 141 (In2GaZn)", "note": "Its own metals are InGaZn.", "DD-PBE0": -0.42, "HISS": -0.39, "HSE06, relaxed": -0.74}, {"member": "cell 4, site 122 (In3Ga)", "note": "Its own metals are In3.", "r²SCAN": -1.29, "HSE06": -1.09, "DD-PBE0": -0.74, "HISS": -0.76}, {"member": "cell 4, site 167 (In2GaZn)", "note": "Its own metals are In2. A form of it settled lower while its hops were searched.", "r²SCAN": -1.42, "HSE06": -1.23, "DD-PBE0": -0.87, "HISS": -0.92, "HSE06, relaxed": -1.19}, {"member": "cell 5, site 109 (InGa2Zn)", "note": "Its own metals are InGa.", "r²SCAN": -1.09, "DD-PBE0": -0.61, "HISS": -0.69, "HSE06, relaxed": -0.92}, {"member": "cell 5, site 73 (In2Ga)", "note": "Its own metals are In2.", "HSE06": -1.11, "DD-PBE0": -0.75, "HISS": -0.74}, {"member": "cell 6, site 108 (InGa2)", "note": "Its own metals are Ga2.", "r²SCAN": -0.92, "HSE06": -0.74, "DD-PBE0": -0.38, "HISS": -0.38, "HSE06, relaxed": -0.68}, {"member": "cell 6, site 150 (InGaZn)", "r²SCAN": -1.14, "HSE06": -0.95, "DD-PBE0": -0.59, "HISS": -0.58, "HSE06, relaxed": -0.89}, {"member": "cell 7, site 76 (In3)", "r²SCAN": -1.46, "DD-PBE0": -0.97, "HSE06, relaxed": -1.26}, {"member": "cell 7, site 80 (In2Ga2)", "note": "Its own metals are In2Ga.", "r²SCAN": -0.68, "HSE06": -0.46, "DD-PBE0": -0.09, "HISS": -0.02, "HSE06, relaxed": -0.42}, {"member": "cell 8, site 107 (InGaZn2)", "note": "Its own metals are InZn2. A form of it settled lower while its hops were searched.", "HSE06": -0.81, "DD-PBE0": -0.44, "HISS": -0.41}, {"member": "cell 8, site 126 (InGa2)", "note": "Its own metals are InGa. A form of it settled lower while its hops were searched.", "r²SCAN": -1.19, "HSE06": -1.11, "DD-PBE0": -0.79, "HISS": -1.04}]}, {"quantity": "the formation energy at charge −1, in eV", "methods_and_checks": ["Plane-wave PAW DFT in our DFT code, in periodic amorphous cells of about 72 metal atoms that a learned potential quenched and r²SCAN relaxed. r²SCAN found the structures, and the hybrids are single points there. DD-PBE0 has 1/ε∞ of exact exchange, and HISS is a double range-separated hybrid. Each site is an O that was chosen at random, apart from its cell's others. \"HSE06, relaxed\" is no single point, but has each structure converged again in HSE06. At each charge DFT relaxed starting structures about the site. Where a first round of those gave a form of the wanted sort, with an even number of electrons, a learned potential proposed more. The lowest form of that sort was taken, which needn't be the lowest in the cell. Where hops were searched, it then settled, step by step, into any lower minimum that it reaches with its charge kept, either over less than 0.2 eV or, if that minimum is no hop away, by a way no higher than its lowest hop. The film wasn't annealed about it. At +1 it's the ion F⁻ at the chosen O's site, or within 2.5 Å of it. At −1, r²SCAN searched for a form that traps two further electrons on metals, of which one lies within 4.2 Å of that site or of the ion. Where there is none, or the level (+1/−1) lies over the conduction edge, it's a shallow donor as far as this search shows, and any such trap is at most metastable. Its starts had the ion at or beside its site, so that form and level are for an ion that has had no time to diffuse away. Parting into a neutral vacancy and a distant ion is often lower, and is estimated apart, where both were calculated. That adds the vacancy's formation energy to that of the added ion that is its cell's lowest in r²SCAN, with no interaction or barrier. Charge 0 wasn't searched, since all three traps of one electron that we tested gave it to the band in a larger cell. A formation energy has the Fermi level at the same method's conduction edge, counts F from ½F₂ and O from ½O₂ at rest, and has Kumagai and Oba's correction for a charge's images. A level (q/q′) is the Fermi level at which those charges' lowest forms tie. Unless they say otherwise, levels are counted from the same method's conduction edge in the perfect cell, with its atoms at rest, so a positive one is in the band. The valence edge is that cell's highest filled level, and a level under it means that the holes would rather be in the band. Two charges' forms may lie at different places, and what is calculated from both then includes the energy of that move. A site that has no such form, as one that traps nothing, has no value. At 30 sites of ten such defects in three compositions, r²SCAN's search was repeated with up to twice the starts and other random shakes. Of their 55 forms, 51 kept their energy within 0.05 eV. The other four differed by 0.3 to 0.5 eV (20 to 35% of r²SCAN's mean gap), two each way, so a search can miss a lower form. The two that fell were among the five traps beside F or Cl, so the level (+1/−1) may well be too high, there by 0.15 eV. In cells four times as large, relaxed again in r²SCAN at the lower cutoff and with no new search, 55 formation energies moved by 0.13 eV, and 39 levels by 0.12 (root mean squares; both about 9% of that gap). Those of charged added O, of two holes and of two trapped electrons moved by up to 0.5. At the same structures, 16 r²SCAN levels differed in VASP by 0.04 eV, and 47 formation energies by 0.08 (root mean squares; 3 and 6% of that gap). From each method's conduction edge, 27 two-electron levels of added O, and of N, F or Cl in an O's place, lay on average 0.60 eV higher in r²SCAN than in the RPA with G₀W₀'s edge, and 0.42 higher in HSE06 (20 and 14% of G₀W₀'s gap). DD-PBE0's and HISS's differed from the RPA's by 2 and 4% of it (root mean squares). No energy or level of this defect in an amorphous film was compared with a measurement, so those and their trends with composition are unchecked. In crystals, the enthalpies of making ZnF₂ and GaF₃ from their metals' oxides and F₂, with O₂ given off, were compared with measured ones, at 298 K and with r²SCAN's harmonic modes. HSE06's were 2.5% off (0.05 eV for each F; a root mean square), within our bar of 0.2 eV, r²SCAN's and DD-PBE0's 3%, and HISS's 6%. In crystalline In₂O₃ and ZnO, r²SCAN's search found no form that traps further electrons. That agrees with measured films of In₂O₃ and (Mg,Zn)O, in which F is a shallow donor, though most of their F gives no carrier. HSE06's gap of amorphous InGaZnO₄ is 21% under measured ones, and DD-PBE0's and HISS's are 8 to 9% over."], "members": [{"member": "cell 1, site 157 (In2GaZn)", "note": "Its own metals are InZn.", "r²SCAN": 0.62, "HSE06": 0.38, "DD-PBE0": 0.02, "HISS": 0.13, "HSE06, relaxed": 0.35}, {"member": "cell 1, site 159 (In2Ga2)", "note": "Its own metals are In2Ga. One of its forms is shallow in r²SCAN.", "DD-PBE0": 0.74}, {"member": "cell 2, site 109 (In3Ga)", "note": "Its own metals are In2Ga.", "r²SCAN": 0.34, "HSE06": 0.27, "DD-PBE0": -0.1, "HISS": -0.01, "HSE06, relaxed": 0.22}, {"member": "cell 2, site 82 (In2Zn)", "note": "One of its forms is shallow in r²SCAN.", "r²SCAN": -0.08, "HSE06": -0.16, "DD-PBE0": -0.49, "HISS": -0.27, "HSE06, relaxed": -0.21}, {"member": "cell 3, site 118 (In2Ga2)", "note": "Its own metals are InGa2. One of its forms is shallow in r²SCAN.", "HSE06": 0.75, "DD-PBE0": 0.4, "HISS": 0.55, "HSE06, relaxed": 0.7}, {"member": "cell 3, site 141 (In2GaZn)", "note": "Its own metals are GaZn. One of its forms is shallow in r²SCAN.", "HSE06": 1.89}, {"member": "cell 4, site 122 (In3Ga)", "note": "Its own metals are In3. One of its forms is shallow in r²SCAN.", "HSE06": 1.71, "DD-PBE0": 1.39, "HISS": 1.74}, {"member": "cell 4, site 167 (In2GaZn)", "note": "Its own metals are InGaZn. One of its forms is shallow in r²SCAN.", "HSE06": 0.87, "DD-PBE0": 0.52, "HISS": 0.65, "HSE06, relaxed": 0.82}, {"member": "cell 5, site 109 (InGa2Zn)", "note": "Its own metals are GaZn.", "r²SCAN": 0.02, "HSE06": -0.14, "DD-PBE0": -0.51, "HISS": -0.44, "HSE06, relaxed": -0.18}, {"member": "cell 5, site 73 (In2Ga)", "note": "One of its forms is shallow in r²SCAN.", "HSE06": 0.93, "DD-PBE0": 0.58, "HSE06, relaxed": 0.88}, {"member": "cell 6, site 108 (InGa2)", "note": "Its own metals are InGa. One of its forms is shallow in r²SCAN.", "HSE06": 1.51, "DD-PBE0": 1.15, "HISS": 1.3, "HSE06, relaxed": 1.45}, {"member": "cell 6, site 150 (InGaZn)", "note": "Its own metals are InZn. One of its forms is shallow in r²SCAN.", "r²SCAN": 0.9, "HSE06": 0.79, "DD-PBE0": 0.44, "HISS": 0.69, "HSE06, relaxed": 0.75}, {"member": "cell 7, site 76 (In3)", "note": "One of its forms is shallow in r²SCAN.", "r²SCAN": -0.2, "HSE06": -0.41, "HISS": -0.71, "HSE06, relaxed": -0.45}, {"member": "cell 7, site 80 (In2Ga2)", "note": "Its own metals are In2Ga.", "HSE06": 0.8, "DD-PBE0": 0.45, "HISS": 0.64, "HSE06, relaxed": 0.75}, {"member": "cell 8, site 107 (InGaZn2)", "note": "Its own metals are InGaZn. One of its forms is shallow in r²SCAN.", "HSE06": 1.42, "HISS": 1.18, "HSE06, relaxed": 1.38}, {"member": "cell 8, site 126 (InGa2)", "note": "Its own metals are In2Ga.", "HSE06": 0.85, "DD-PBE0": 0.47, "HISS": 0.45, "HSE06, relaxed": 0.81}]}, {"quantity": "the Fermi level at which the ion at charge +1 would take two electrons and part into a neutral vacancy and a distant ion, from the conduction edge, in eV", "methods_and_checks": ["Plane-wave PAW DFT in our DFT code, in periodic amorphous cells of about 72 metal atoms that a learned potential quenched and r²SCAN relaxed. r²SCAN found the structures, and the hybrids are single points there. DD-PBE0 has 1/ε∞ of exact exchange, and HISS is a double range-separated hybrid. Each site is an O that was chosen at random, apart from its cell's others. \"HSE06, relaxed\" is no single point, but has each structure converged again in HSE06. At each charge DFT relaxed starting structures about the site. Where a first round of those gave a form of the wanted sort, with an even number of electrons, a learned potential proposed more. The lowest form of that sort was taken, which needn't be the lowest in the cell. Where hops were searched, it then settled, step by step, into any lower minimum that it reaches with its charge kept, either over less than 0.2 eV or, if that minimum is no hop away, by a way no higher than its lowest hop. The film wasn't annealed about it. At +1 it's the ion F⁻ at the chosen O's site, or within 2.5 Å of it. At −1, r²SCAN searched for a form that traps two further electrons on metals, of which one lies within 4.2 Å of that site or of the ion. Where there is none, or the level (+1/−1) lies over the conduction edge, it's a shallow donor as far as this search shows, and any such trap is at most metastable. Its starts had the ion at or beside its site, so that form and level are for an ion that has had no time to diffuse away. Parting into a neutral vacancy and a distant ion is often lower, and is estimated apart, where both were calculated. That adds the vacancy's formation energy to that of the added ion that is its cell's lowest in r²SCAN, with no interaction or barrier. Charge 0 wasn't searched, since all three traps of one electron that we tested gave it to the band in a larger cell. A formation energy has the Fermi level at the same method's conduction edge, counts F from ½F₂ and O from ½O₂ at rest, and has Kumagai and Oba's correction for a charge's images. A level (q/q′) is the Fermi level at which those charges' lowest forms tie. Unless they say otherwise, levels are counted from the same method's conduction edge in the perfect cell, with its atoms at rest, so a positive one is in the band. The valence edge is that cell's highest filled level, and a level under it means that the holes would rather be in the band. Two charges' forms may lie at different places, and what is calculated from both then includes the energy of that move. A site that has no such form, as one that traps nothing, has no value. At 30 sites of ten such defects in three compositions, r²SCAN's search was repeated with up to twice the starts and other random shakes. Of their 55 forms, 51 kept their energy within 0.05 eV. The other four differed by 0.3 to 0.5 eV (20 to 35% of r²SCAN's mean gap), two each way, so a search can miss a lower form. The two that fell were among the five traps beside F or Cl, so the level (+1/−1) may well be too high, there by 0.15 eV. In cells four times as large, relaxed again in r²SCAN at the lower cutoff and with no new search, 55 formation energies moved by 0.13 eV, and 39 levels by 0.12 (root mean squares; both about 9% of that gap). Those of charged added O, of two holes and of two trapped electrons moved by up to 0.5. At the same structures, 16 r²SCAN levels differed in VASP by 0.04 eV, and 47 formation energies by 0.08 (root mean squares; 3 and 6% of that gap). From each method's conduction edge, 27 two-electron levels of added O, and of N, F or Cl in an O's place, lay on average 0.60 eV higher in r²SCAN than in the RPA with G₀W₀'s edge, and 0.42 higher in HSE06 (20 and 14% of G₀W₀'s gap). DD-PBE0's and HISS's differed from the RPA's by 2 and 4% of it (root mean squares). No energy or level of this defect in an amorphous film was compared with a measurement, so those and their trends with composition are unchecked. In crystals, the enthalpies of making ZnF₂ and GaF₃ from their metals' oxides and F₂, with O₂ given off, were compared with measured ones, at 298 K and with r²SCAN's harmonic modes. HSE06's were 2.5% off (0.05 eV for each F; a root mean square), within our bar of 0.2 eV, r²SCAN's and DD-PBE0's 3%, and HISS's 6%. In crystalline In₂O₃ and ZnO, r²SCAN's search found no form that traps further electrons. That agrees with measured films of In₂O₃ and (Mg,Zn)O, in which F is a shallow donor, though most of their F gives no carrier. HSE06's gap of amorphous InGaZnO₄ is 21% under measured ones, and DD-PBE0's and HISS's are 8 to 9% over."], "members": [{"member": "cell 1, site 157 (In2GaZn)", "HSE06": 0.89, "DD-PBE0": 0.53, "HSE06, relaxed": 0.85}, {"member": "cell 1, site 159 (In2Ga2)", "HSE06": 0.58, "DD-PBE0": 0.22, "HISS": 0.31, "HSE06, relaxed": 0.54}, {"member": "cell 2, site 109 (In3Ga)", "note": "The bare vacancy is shallow in r²SCAN.", "HSE06": 0.91, "DD-PBE0": 0.57, "HSE06, relaxed": 0.88}, {"member": "cell 2, site 82 (In2Zn)", "r²SCAN": 0.72, "HSE06": 0.59, "DD-PBE0": 0.24, "HISS": 0.34, "HSE06, relaxed": 0.55}, {"member": "cell 3, site 118 (In2Ga2)", "r²SCAN": 0.74, "HSE06": 0.58, "DD-PBE0": 0.22, "HISS": 0.29}, {"member": "cell 3, site 141 (In2GaZn)", "r²SCAN": 1.0, "DD-PBE0": 0.48, "HISS": 0.57, "HSE06, relaxed": 0.8}, {"member": "cell 4, site 122 (In3Ga)", "note": "The bare vacancy is shallow in r²SCAN.", "r²SCAN": 0.93, "HSE06": 0.73, "DD-PBE0": 0.39, "HISS": 0.51, "HSE06, relaxed": 0.67}, {"member": "cell 4, site 167 (In2GaZn)", "note": "A form of it settled lower while its hops were searched.", "r²SCAN": 1.04, "DD-PBE0": 0.48, "HISS": 0.56, "HSE06, relaxed": 0.79}, {"member": "cell 5, site 109 (InGa2Zn)", "r²SCAN": 0.56, "HSE06": 0.4, "DD-PBE0": 0.03, "HISS": 0.03, "HSE06, relaxed": 0.37}, {"member": "cell 5, site 73 (In2Ga)", "r²SCAN": 0.88, "HSE06": 0.7, "DD-PBE0": 0.34, "HISS": 0.36, "HSE06, relaxed": 0.66}, {"member": "cell 6, site 108 (InGa2)", "r²SCAN": 0.76, "HSE06": 0.65, "DD-PBE0": 0.3, "HISS": 0.4, "HSE06, relaxed": 0.6}, {"member": "cell 6, site 150 (InGaZn)", "r²SCAN": 0.68, "HSE06": 0.54, "DD-PBE0": 0.18, "HISS": 0.29, "HSE06, relaxed": 0.49}, {"member": "cell 7, site 76 (In3)", "r²SCAN": 0.82, "DD-PBE0": 0.28, "HISS": 0.35, "HSE06, relaxed": 0.6}, {"member": "cell 7, site 80 (In2Ga2)", "r²SCAN": 0.81, "HSE06": 0.67, "DD-PBE0": 0.31, "HISS": 0.36, "HSE06, relaxed": 0.62}, {"member": "cell 8, site 107 (InGaZn2)", "note": "A form of it settled lower while its hops were searched.", "r²SCAN": 0.88, "HSE06": 0.68, "DD-PBE0": 0.32, "HISS": 0.39, "HSE06, relaxed": 0.64}, {"member": "cell 8, site 126 (InGa2)", "note": "A form of it settled lower while its hops were searched.", "HSE06": 0.92, "DD-PBE0": 0.58, "HISS": 0.72, "HSE06, relaxed": 0.87}]}, {"quantity": "the energy of filling the same site's vacancy from ½F₂, from charge 0 to +1, with electrons at the conduction edge, in eV", "methods_and_checks": ["Plane-wave PAW DFT in our DFT code, in periodic amorphous cells of about 72 metal atoms that a learned potential quenched and r²SCAN relaxed. r²SCAN found the structures, and the hybrids are single points there. DD-PBE0 has 1/ε∞ of exact exchange, and HISS is a double range-separated hybrid. Each site is an O that was chosen at random, apart from its cell's others. \"HSE06, relaxed\" is no single point, but has each structure converged again in HSE06. At each charge DFT relaxed starting structures about the site. Where a first round of those gave a form of the wanted sort, with an even number of electrons, a learned potential proposed more. The lowest form of that sort was taken, which needn't be the lowest in the cell. Where hops were searched, it then settled, step by step, into any lower minimum that it reaches with its charge kept, either over less than 0.2 eV or, if that minimum is no hop away, by a way no higher than its lowest hop. The film wasn't annealed about it. At +1 it's the ion F⁻ at the chosen O's site, or within 2.5 Å of it. At −1, r²SCAN searched for a form that traps two further electrons on metals, of which one lies within 4.2 Å of that site or of the ion. Where there is none, or the level (+1/−1) lies over the conduction edge, it's a shallow donor as far as this search shows, and any such trap is at most metastable. Its starts had the ion at or beside its site, so that form and level are for an ion that has had no time to diffuse away. Parting into a neutral vacancy and a distant ion is often lower, and is estimated apart, where both were calculated. That adds the vacancy's formation energy to that of the added ion that is its cell's lowest in r²SCAN, with no interaction or barrier. Charge 0 wasn't searched, since all three traps of one electron that we tested gave it to the band in a larger cell. A formation energy has the Fermi level at the same method's conduction edge, counts F from ½F₂ and O from ½O₂ at rest, and has Kumagai and Oba's correction for a charge's images. A level (q/q′) is the Fermi level at which those charges' lowest forms tie. Unless they say otherwise, levels are counted from the same method's conduction edge in the perfect cell, with its atoms at rest, so a positive one is in the band. The valence edge is that cell's highest filled level, and a level under it means that the holes would rather be in the band. Two charges' forms may lie at different places, and what is calculated from both then includes the energy of that move. A site that has no such form, as one that traps nothing, has no value. At 30 sites of ten such defects in three compositions, r²SCAN's search was repeated with up to twice the starts and other random shakes. Of their 55 forms, 51 kept their energy within 0.05 eV. The other four differed by 0.3 to 0.5 eV (20 to 35% of r²SCAN's mean gap), two each way, so a search can miss a lower form. The two that fell were among the five traps beside F or Cl, so the level (+1/−1) may well be too high, there by 0.15 eV. In cells four times as large, relaxed again in r²SCAN at the lower cutoff and with no new search, 55 formation energies moved by 0.13 eV, and 39 levels by 0.12 (root mean squares; both about 9% of that gap). Those of charged added O, of two holes and of two trapped electrons moved by up to 0.5. At the same structures, 16 r²SCAN levels differed in VASP by 0.04 eV, and 47 formation energies by 0.08 (root mean squares; 3 and 6% of that gap). From each method's conduction edge, 27 two-electron levels of added O, and of N, F or Cl in an O's place, lay on average 0.60 eV higher in r²SCAN than in the RPA with G₀W₀'s edge, and 0.42 higher in HSE06 (20 and 14% of G₀W₀'s gap). DD-PBE0's and HISS's differed from the RPA's by 2 and 4% of it (root mean squares). No energy or level of this defect in an amorphous film was compared with a measurement, so those and their trends with composition are unchecked. In crystals, the enthalpies of making ZnF₂ and GaF₃ from their metals' oxides and F₂, with O₂ given off, were compared with measured ones, at 298 K and with r²SCAN's harmonic modes. HSE06's were 2.5% off (0.05 eV for each F; a root mean square), within our bar of 0.2 eV, r²SCAN's and DD-PBE0's 3%, and HISS's 6%. In crystalline In₂O₃ and ZnO, r²SCAN's search found no form that traps further electrons. That agrees with measured films of In₂O₃ and (Mg,Zn)O, in which F is a shallow donor, though most of their F gives no carrier. HSE06's gap of amorphous InGaZnO₄ is 21% under measured ones, and DD-PBE0's and HISS's are 8 to 9% over."], "members": [{"member": "cell 1, site 157 (In2GaZn)", "r²SCAN": -5.2, "HSE06": -4.87, "DD-PBE0": -4.56, "HISS": -5.0, "HSE06, relaxed": -4.82}, {"member": "cell 1, site 159 (In2Ga2)", "r²SCAN": -4.69, "HSE06": -4.26, "DD-PBE0": -3.95, "HISS": -4.36, "HSE06, relaxed": -4.2}, {"member": "cell 2, site 109 (In3Ga)", "note": "The bare vacancy is shallow in r²SCAN.", "r²SCAN": -5.19, "HSE06": -4.8, "DD-PBE0": -4.51, "HISS": -5.09, "HSE06, relaxed": -4.77}, {"member": "cell 2, site 82 (In2Zn)", "r²SCAN": -4.53, "HSE06": -4.16, "DD-PBE0": -3.85, "HISS": -4.23, "HSE06, relaxed": -4.11}, {"member": "cell 3, site 118 (In2Ga2)", "r²SCAN": -4.55, "HSE06": -4.15, "DD-PBE0": -3.83, "HISS": -4.2}, {"member": "cell 3, site 141 (In2GaZn)", "r²SCAN": -5.06, "HSE06": -4.65, "DD-PBE0": -4.34, "HISS": -4.75, "HSE06, relaxed": -4.61}, {"member": "cell 4, site 122 (In3Ga)", "note": "The bare vacancy is shallow in r²SCAN.", "r²SCAN": -5.13, "HSE06": -4.78, "DD-PBE0": -4.5, "HISS": -5.07, "HSE06, relaxed": -4.72}, {"member": "cell 4, site 167 (In2GaZn)", "r²SCAN": -5.36, "HSE06": -4.98, "DD-PBE0": -4.68, "HISS": -5.17, "HSE06, relaxed": -4.97}, {"member": "cell 5, site 109 (InGa2Zn)", "r²SCAN": -4.29, "HSE06": -3.96, "DD-PBE0": -3.64, "HISS": -4.05, "HSE06, relaxed": -3.92}, {"member": "cell 5, site 73 (In2Ga)", "r²SCAN": -4.93, "HSE06": -4.56, "DD-PBE0": -4.26, "HISS": -4.69, "HSE06, relaxed": -4.51}, {"member": "cell 6, site 108 (InGa2)", "r²SCAN": -5.04, "HSE06": -4.74, "DD-PBE0": -4.42, "HISS": -4.83, "HSE06, relaxed": -4.68}, {"member": "cell 6, site 150 (InGaZn)", "r²SCAN": -4.88, "HSE06": -4.51, "DD-PBE0": -4.19, "HISS": -4.62, "HSE06, relaxed": -4.46}, {"member": "cell 7, site 76 (In3)", "r²SCAN": -4.62, "HSE06": -4.19, "DD-PBE0": -3.88, "HISS": -4.3, "HSE06, relaxed": -4.15}, {"member": "cell 7, site 80 (In2Ga2)", "r²SCAN": -4.6, "HSE06": -4.26, "DD-PBE0": -3.94, "HISS": -4.31, "HSE06, relaxed": -4.19}, {"member": "cell 8, site 107 (InGaZn2)", "r²SCAN": -5.08, "HSE06": -4.69, "DD-PBE0": -4.39, "HISS": -4.85, "HSE06, relaxed": -4.65}, {"member": "cell 8, site 126 (InGa2)", "r²SCAN": -5.44, "HSE06": -5.19, "DD-PBE0": -4.9, "HISS": -5.5, "HSE06, relaxed": -5.11}], "agreement": {"margin": 0.05, "all methods": {"on_each_member's_sign": {"agree": 16, "disagree": 0}, "on_each_pair's_order": {"agree": 104, "disagree": 2, "too_close_to_tell": 14}}, "HSE06 against r²SCAN": {"on_each_member's_sign": {"agree": 16, "disagree": 0}, "on_each_pair's_order": {"agree": 106, "disagree": 0, "too_close_to_tell": 14}, "mean_difference": 0.365, "mean_absolute_difference_as_percent_of_the_mean_size": 7.4, "mean_absolute_difference_in_changes_between_members_as_percent_of_their_mean_size": 13.9}, "DD-PBE0 against r²SCAN": {"on_each_member's_sign": {"agree": 16, "disagree": 0}, "on_each_pair's_order": {"agree": 107, "disagree": 0, "too_close_to_tell": 13}, "mean_difference": 0.672, "mean_absolute_difference_as_percent_of_the_mean_size": 13.7, "mean_absolute_difference_in_changes_between_members_as_percent_of_their_mean_size": 14.4}, "HISS against r²SCAN": {"on_each_member's_sign": {"agree": 16, "disagree": 0}, "on_each_pair's_order": {"agree": 108, "disagree": 1, "too_close_to_tell": 11}, "mean_difference": 0.223, "mean_absolute_difference_as_percent_of_the_mean_size": 4.7, "mean_absolute_difference_in_changes_between_members_as_percent_of_their_mean_size": 30.7}, "HSE06, relaxed against r²SCAN": {"on_each_member's_sign": {"agree": 15, "disagree": 0}, "on_each_pair's_order": {"agree": 93, "disagree": 0, "too_close_to_tell": 12}, "mean_difference": 0.411, "mean_absolute_difference_as_percent_of_the_mean_size": 8.3, "mean_absolute_difference_in_changes_between_members_as_percent_of_their_mean_size": 12.4}}}, {"quantity": "the energy of filling the same site's vacancy from ½F₂, from charge +2 to +1, with electrons at the conduction edge, in eV", "methods_and_checks": ["Plane-wave PAW DFT in our DFT code, in periodic amorphous cells of about 72 metal atoms that a learned potential quenched and r²SCAN relaxed. r²SCAN found the structures, and the hybrids are single points there. DD-PBE0 has 1/ε∞ of exact exchange, and HISS is a double range-separated hybrid. Each site is an O that was chosen at random, apart from its cell's others. \"HSE06, relaxed\" is no single point, but has each structure converged again in HSE06. At each charge DFT relaxed starting structures about the site. Where a first round of those gave a form of the wanted sort, with an even number of electrons, a learned potential proposed more. The lowest form of that sort was taken, which needn't be the lowest in the cell. Where hops were searched, it then settled, step by step, into any lower minimum that it reaches with its charge kept, either over less than 0.2 eV or, if that minimum is no hop away, by a way no higher than its lowest hop. The film wasn't annealed about it. At +1 it's the ion F⁻ at the chosen O's site, or within 2.5 Å of it. At −1, r²SCAN searched for a form that traps two further electrons on metals, of which one lies within 4.2 Å of that site or of the ion. Where there is none, or the level (+1/−1) lies over the conduction edge, it's a shallow donor as far as this search shows, and any such trap is at most metastable. Its starts had the ion at or beside its site, so that form and level are for an ion that has had no time to diffuse away. Parting into a neutral vacancy and a distant ion is often lower, and is estimated apart, where both were calculated. That adds the vacancy's formation energy to that of the added ion that is its cell's lowest in r²SCAN, with no interaction or barrier. Charge 0 wasn't searched, since all three traps of one electron that we tested gave it to the band in a larger cell. A formation energy has the Fermi level at the same method's conduction edge, counts F from ½F₂ and O from ½O₂ at rest, and has Kumagai and Oba's correction for a charge's images. A level (q/q′) is the Fermi level at which those charges' lowest forms tie. Unless they say otherwise, levels are counted from the same method's conduction edge in the perfect cell, with its atoms at rest, so a positive one is in the band. The valence edge is that cell's highest filled level, and a level under it means that the holes would rather be in the band. Two charges' forms may lie at different places, and what is calculated from both then includes the energy of that move. A site that has no such form, as one that traps nothing, has no value. At 30 sites of ten such defects in three compositions, r²SCAN's search was repeated with up to twice the starts and other random shakes. Of their 55 forms, 51 kept their energy within 0.05 eV. The other four differed by 0.3 to 0.5 eV (20 to 35% of r²SCAN's mean gap), two each way, so a search can miss a lower form. The two that fell were among the five traps beside F or Cl, so the level (+1/−1) may well be too high, there by 0.15 eV. In cells four times as large, relaxed again in r²SCAN at the lower cutoff and with no new search, 55 formation energies moved by 0.13 eV, and 39 levels by 0.12 (root mean squares; both about 9% of that gap). Those of charged added O, of two holes and of two trapped electrons moved by up to 0.5. At the same structures, 16 r²SCAN levels differed in VASP by 0.04 eV, and 47 formation energies by 0.08 (root mean squares; 3 and 6% of that gap). From each method's conduction edge, 27 two-electron levels of added O, and of N, F or Cl in an O's place, lay on average 0.60 eV higher in r²SCAN than in the RPA with G₀W₀'s edge, and 0.42 higher in HSE06 (20 and 14% of G₀W₀'s gap). DD-PBE0's and HISS's differed from the RPA's by 2 and 4% of it (root mean squares). No energy or level of this defect in an amorphous film was compared with a measurement, so those and their trends with composition are unchecked. In crystals, the enthalpies of making ZnF₂ and GaF₃ from their metals' oxides and F₂, with O₂ given off, were compared with measured ones, at 298 K and with r²SCAN's harmonic modes. HSE06's were 2.5% off (0.05 eV for each F; a root mean square), within our bar of 0.2 eV, r²SCAN's and DD-PBE0's 3%, and HISS's 6%. In crystalline In₂O₃ and ZnO, r²SCAN's search found no form that traps further electrons. That agrees with measured films of In₂O₃ and (Mg,Zn)O, in which F is a shallow donor, though most of their F gives no carrier. HSE06's gap of amorphous InGaZnO₄ is 21% under measured ones, and DD-PBE0's and HISS's are 8 to 9% over."], "members": [{"member": "cell 1, site 157 (In2GaZn)", "r²SCAN": -4.86, "HSE06": -4.87, "DD-PBE0": -5.26, "HISS": -5.57, "HSE06, relaxed": -4.9}, {"member": "cell 1, site 159 (In2Ga2)", "r²SCAN": -4.5, "HSE06": -4.38, "DD-PBE0": -4.78, "HISS": -4.98}, {"member": "cell 2, site 109 (In3Ga)", "r²SCAN": -4.0, "HSE06": -4.14, "DD-PBE0": -4.58, "HISS": -5.04, "HSE06, relaxed": -4.2}, {"member": "cell 2, site 82 (In2Zn)", "r²SCAN": -4.1, "HSE06": -4.06, "DD-PBE0": -4.46, "HISS": -4.69, "HSE06, relaxed": -4.08}, {"member": "cell 3, site 118 (In2Ga2)", "r²SCAN": -3.97, "HSE06": -3.91, "DD-PBE0": -4.31, "HISS": -4.51}, {"member": "cell 3, site 141 (In2GaZn)", "r²SCAN": -4.73, "HSE06": -4.69, "DD-PBE0": -5.11, "HISS": -5.45, "HSE06, relaxed": -4.75}, {"member": "cell 4, site 122 (In3Ga)", "r²SCAN": -4.65, "HSE06": -4.63, "DD-PBE0": -5.05, "HISS": -5.46, "HSE06, relaxed": -4.67}, {"member": "cell 4, site 167 (In2GaZn)", "r²SCAN": -4.09, "HSE06": -4.15, "DD-PBE0": -4.58, "HISS": -5.06, "HSE06, relaxed": -4.17}, {"member": "cell 5, site 109 (InGa2Zn)", "r²SCAN": -4.46, "HSE06": -4.39, "DD-PBE0": -4.78, "HISS": -5.0, "HSE06, relaxed": -4.41}, {"member": "cell 5, site 73 (In2Ga)", "r²SCAN": -3.99, "HSE06": -3.93, "DD-PBE0": -4.34, "HISS": -4.61, "HSE06, relaxed": -3.9}, {"member": "cell 6, site 108 (InGa2)", "r²SCAN": -3.91, "HSE06": -3.99, "DD-PBE0": -4.41, "HISS": -4.88, "HSE06, relaxed": -4.04}, {"member": "cell 6, site 150 (InGaZn)", "r²SCAN": -4.48, "HSE06": -4.47, "DD-PBE0": -4.89, "HISS": -5.26, "HSE06, relaxed": -4.51}, {"member": "cell 7, site 76 (In3)", "r²SCAN": -4.85, "HSE06": -4.78, "DD-PBE0": -5.18, "HISS": -5.45, "HSE06, relaxed": -4.78}, {"member": "cell 7, site 80 (In2Ga2)", "r²SCAN": -4.68, "HSE06": -4.67, "DD-PBE0": -5.09, "HISS": -5.51, "HSE06, relaxed": -4.66}, {"member": "cell 8, site 107 (InGaZn2)", "r²SCAN": -4.67, "HSE06": -4.65, "DD-PBE0": -5.07, "HISS": -5.4, "HSE06, relaxed": -4.67}, {"member": "cell 8, site 126 (InGa2)", "r²SCAN": -4.57, "HSE06": -4.56, "DD-PBE0": -4.96, "HISS": -5.22, "HSE06, relaxed": -4.59}], "agreement": {"margin": 0.05, "all methods": {"on_each_member's_sign": {"agree": 16, "disagree": 0}, "on_each_pair's_order": {"agree": 92, "disagree": 9, "too_close_to_tell": 19}}, "HSE06 against r²SCAN": {"on_each_member's_sign": {"agree": 16, "disagree": 0}, "on_each_pair's_order": {"agree": 103, "disagree": 3, "too_close_to_tell": 14}, "mean_difference": 0.015, "mean_absolute_difference_as_percent_of_the_mean_size": 1.2, "mean_absolute_difference_in_changes_between_members_as_percent_of_their_mean_size": 18.0}, "DD-PBE0 against r²SCAN": {"on_each_member's_sign": {"agree": 16, "disagree": 0}, "on_each_pair's_order": {"agree": 102, "disagree": 3, "too_close_to_tell": 15}, "mean_difference": -0.396, "mean_absolute_difference_as_percent_of_the_mean_size": 9.0, "mean_absolute_difference_in_changes_between_members_as_percent_of_their_mean_size": 21.1}, "HISS against r²SCAN": {"on_each_member's_sign": {"agree": 16, "disagree": 0}, "on_each_pair's_order": {"agree": 92, "disagree": 8, "too_close_to_tell": 20}, "mean_difference": -0.724, "mean_absolute_difference_as_percent_of_the_mean_size": 16.4, "mean_absolute_difference_in_changes_between_members_as_percent_of_their_mean_size": 49.7}, "HSE06, relaxed against r²SCAN": {"on_each_member's_sign": {"agree": 14, "disagree": 0}, "on_each_pair's_order": {"agree": 78, "disagree": 2, "too_close_to_tell": 11}, "mean_difference": -0.0207, "mean_absolute_difference_as_percent_of_the_mean_size": 1.3, "mean_absolute_difference_in_changes_between_members_as_percent_of_their_mean_size": 21.8}}}, {"quantity": "the barrier of the lowest hop found at charge +1 (F moves to another place), in eV", "methods_and_checks": ["Plane-wave PAW DFT in our DFT code, in periodic amorphous cells of about 72 metal atoms that a learned potential quenched and r²SCAN relaxed. r²SCAN found the structures, and the hybrids are single points there. DD-PBE0 has 1/ε∞ of exact exchange, and HISS is a double range-separated hybrid. Each site is an O that was chosen at random, apart from its cell's others. \"HSE06, relaxed\" is no single point, but has each structure converged again in HSE06. At each charge DFT relaxed starting structures about the site. Where a first round of those gave a form of the wanted sort, with an even number of electrons, a learned potential proposed more. The lowest form of that sort was taken, which needn't be the lowest in the cell. Where hops were searched, it then settled, step by step, into any lower minimum that it reaches with its charge kept, either over less than 0.2 eV or, if that minimum is no hop away, by a way no higher than its lowest hop. The film wasn't annealed about it. At +1 it's the ion F⁻ at the chosen O's site, or within 2.5 Å of it. At −1, r²SCAN searched for a form that traps two further electrons on metals, of which one lies within 4.2 Å of that site or of the ion. Where there is none, or the level (+1/−1) lies over the conduction edge, it's a shallow donor as far as this search shows, and any such trap is at most metastable. Its starts had the ion at or beside its site, so that form and level are for an ion that has had no time to diffuse away. Parting into a neutral vacancy and a distant ion is often lower, and is estimated apart, where both were calculated. That adds the vacancy's formation energy to that of the added ion that is its cell's lowest in r²SCAN, with no interaction or barrier. Charge 0 wasn't searched, since all three traps of one electron that we tested gave it to the band in a larger cell. A hop moves the defect by over 1.5 Å, or changes which anions are bonded to each other. It keeps its charge all the way, and in r²SCAN has a barrier back of at least 0.15 eV. Ways on which the charge leaves for a band weren't aimed at, and don't count. A move of under 2.5 Å counts only if the ion both loses a metal and gains one. Changing places with an O was hardly searched. A hop may only cross the void that it's in, and leaving that can take several times as much, so the lowest doesn't show how mobile it is. Its hops were aimed at places between the film's atoms. Most leave its own site vacant, though an O may move in. Those by way of a second vacancy, which may be far lower, weren't searched. A hop's barrier is r²SCAN's highest saddle over the start, with no zero-point energy or correction for images. Where it has several, those within 0.1 eV of that one were tested too, and some lower ones, as where its prefactor is large. Its rate adds the waiting time over any of them that lengthens the wait by a quarter or more in some method. An untested one may still be the slowest. A rate is along that one way, and counts no time in any minimum but the start. A hop's end may fall further. A single hop may be undone, so these aren't the activation energies of diffusion. A hop is a site's lowest of its sort in r²SCAN, even where the defect would sooner ionise. A site has no value where none of that sort was converged, and may have none where its search suggests a lower one, so those that have one needn't be typical. Nor has it one in a method in which the hop is shallow, with a filled level at its start or a counted saddle over the conduction edge or within 0.3 eV of it. Of a site's hops that end with the same sort of bonds among anions, only the lowest counts, and none does where a lower way was left unjoined. At 14 sites of seven such defects in two compositions, r²SCAN's search was repeated with about twice the starts and paths. Two, of F and Cl in an O's place, found lower starts and hadn't ended. Of the others' 14 lowest barriers, eight stayed within 0.05 eV, and six fell, by 3 to 23%, so a lower hop is often missed. Converged again in cells four times as large, in r²SCAN at the lower cutoff, 13 barriers moved by 0.06 eV (root mean square; 4% of their mean), and one of them by about 20%. Another, which moves 26 atoms, didn't converge there. At the same structures, 94 r²SCAN barriers, none of them O₂'s, differed in VASP by 0.05 eV (root mean square; 4% of their mean), and the oxide ion's by 9%. Against the RPA at the same structures, 131 barriers of F, Cl, N₂ and the oxide ion differed by 8% in r²SCAN, 4% in HSE06, 5% in DD-PBE0 and 14% in HISS (root mean squares, over their mean of 1.3 eV). These defects' prefactors weren't tested, and nor was the harmonic approximation. We know of no measured barrier or rate that is surely this defect's, so these values are unchecked."], "members": [{"member": "cell 1, site 157 (In2GaZn)", "note": "Its own metals are GaZn.", "r²SCAN": 2.06, "HSE06": 2.07, "DD-PBE0": 2.06, "HISS": 2.03, "HSE06, relaxed": 2.07}, {"member": "cell 1, site 159 (In2Ga2)", "note": "Its own metals are In2Ga.", "r²SCAN": 0.79, "HSE06": 0.59, "DD-PBE0": 0.57, "HISS": 0.38, "HSE06, relaxed": 0.6}, {"member": "cell 2, site 109 (In3Ga)", "r²SCAN": 1.42, "DD-PBE0": 1.54, "HISS": 1.71, "HSE06, relaxed": 1.54}, {"member": "cell 2, site 82 (In2Zn)"}, {"member": "cell 3, site 118 (In2Ga2)", "note": "Its own metals are InGa2.", "r²SCAN": 1.64, "HSE06": 1.68, "DD-PBE0": 1.68, "HISS": 1.71}, {"member": "cell 3, site 141 (In2GaZn)", "note": "Its own metals are InGaZn.", "r²SCAN": 1.87, "HSE06": 1.89, "DD-PBE0": 1.9, "HISS": 1.94}, {"member": "cell 4, site 122 (In3Ga)", "note": "Its own metals are In3.", "r²SCAN": 2.4, "HSE06": 2.35, "DD-PBE0": 2.35, "HISS": 2.4, "HSE06, relaxed": 2.31}, {"member": "cell 4, site 167 (In2GaZn)", "note": "Its own metals are In2. It starts from a lower form than the first search's, into which it settled.", "r²SCAN": 1.48, "HSE06": 1.59, "DD-PBE0": 1.62, "HISS": 1.88}, {"member": "cell 5, site 109 (InGa2Zn)", "note": "Its own metals are InGa.", "r²SCAN": 1.45, "HSE06": 1.46, "DD-PBE0": 1.46, "HISS": 1.53, "HSE06, relaxed": 1.44}, {"member": "cell 5, site 73 (In2Ga)", "note": "Its own metals are In2.", "HISS": 0.99}, {"member": "cell 6, site 108 (InGa2)", "note": "Its own metals are Ga2.", "r²SCAN": 1.4, "HSE06": 1.54, "DD-PBE0": 1.55, "HISS": 1.67, "HSE06, relaxed": 1.56}, {"member": "cell 6, site 150 (InGaZn)", "HSE06": 1.55, "DD-PBE0": 1.56, "HISS": 1.59}, {"member": "cell 7, site 76 (In3)", "r²SCAN": 0.95, "HSE06": 0.89, "DD-PBE0": 0.89, "HISS": 0.89, "HSE06, relaxed": 0.88}, {"member": "cell 7, site 80 (In2Ga2)", "note": "Its own metals are In2Ga.", "r²SCAN": 2.04, "HSE06": 2.12, "DD-PBE0": 2.15, "HISS": 2.31, "HSE06, relaxed": 2.12}, {"member": "cell 8, site 107 (InGaZn2)", "note": "Its own metals are InZn2. It starts from a lower form than the first search's, into which it settled.", "r²SCAN": 1.73, "HSE06": 1.76, "DD-PBE0": 1.78, "HISS": 1.92}, {"member": "cell 8, site 126 (InGa2)", "note": "Its own metals are InGa. It starts from a lower form than the first search's, into which it settled.", "r²SCAN": 1.4, "HSE06": 1.43, "DD-PBE0": 1.43, "HISS": 1.41, "HSE06, relaxed": 1.42}]}]}